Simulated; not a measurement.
{"material": "amorphous In₃₁Sn₂₇Zn₂₅W₁₇ oxide", "family": "amorphous oxide semiconductors", "design": {"base": "In", "second": "Zn", "second_percent": 25, "third": "Sn", "third_percent": 27, "fourth": "W", "fourth_percent": 17}, "nominal_atomic_percent": {"In": 11.21, "O": 63.83, "Sn": 9.76, "W": 6.15, "Zn": 9.04}, "method": "One cell of this glass, which learned potentials quenched from the melt and DFT then relaxed. One cell's values scatter about the glass's. Springs kept the hot anions from pairing. So fast a quench leaves more disorder than a real glass has, and the composition may really crystallise or unmix. VASP then calculated the cells in r²SCAN+rVV10 at one k-point, without spin. A cell counts as relaxed if no force is over 0.15 eV/Å. A learned potential proposes how the ions follow a strain or a field, and directions in which it slides are pinned. That can leave one cell's modulus a fifth too high. The moduli are Voigt's averages, an upper bound. Neighbours are counted within 1.32 times the cation's usual distance to its three nearest anions, and their means are over the cations. The mean bond length averages each kind of bond's median. The formation energy is from the elements' crystals and molecules, whose runs had their own cutoff and k-meshes, with no correction. The electrons' responses are plain r²SCAN's. The spectrum is of independent electrons on a finer mesh, with the empty bands raised by HSE06's shift. Tauc's line is fitted where α is 30,000 to 200,000 per cm, and no gap is given where it ends well below the cells' lowest transitions. The index is at 633 nm, from ε∞ in a finite field, with that spectrum's dispersion.", "check_against_measurements": {"summary": "Against measurements on dense films and bulk glasses of oxides and oxynitrides, this method's mean error, and its root-mean-square error in a change, were: density 1% low and 5% (45 cases); Young's modulus 18% low and 21% (29 cases); index 1% high and 3% (34 cases); dielectric constant κ 3% low and 37% (76 cases); Tauc gap 13% low and 23% (31 cases, and 1 with no value). Over amorphous materials of all sorts, they were 1% high and 2% for 50 bond lengths, and 1% high and 13% for 53 coordination numbers. No formation energy or thermal conductivity was compared.", "properties": {"density": {"bar": "met", "least_change_taken_as_resolved": "12%"}, "Young's modulus": {"bar": "missed, with an error in a change of 21% (23% among films), against a bar of 11% and 64% for predicting no change", "least_change_taken_as_resolved": "26%"}, "refractive index": {"bar": "missed, with an error in a change of 4.1% among films, against a bar of 3.5% and 19% for predicting no change", "least_change_taken_as_resolved": "7%"}, "dielectric constant κ": {"bar": "missed, with an error in a change of 37% (45% among films), against a bar of 15% and 90% for predicting no change", "least_change_taken_as_resolved": "57%"}, "mean bond length": {"bar": "missed, with an error in a change of 2.7% among films, against a bar of 2% and 22% for predicting no change", "least_change_taken_as_resolved": "4%"}, "mean coordination number": {"bar": "missed, with an error in a change of 13% (15% among films), against a bar of 10% and 69% for predicting no change", "least_change_taken_as_resolved": "17%"}}}, "atoms_in_the_cell": {"In": 10, "O": 63, "Sn": 9, "W": 7, "Zn": 9}, "density_g_per_cm3": 6.652, "youngs_modulus_gpa": 101.982, "mean_coordination": 5.457, "mean_bond_length_angstrom": 2.046, "formation_energy_ev_per_atom": -1.875, "bulk_modulus_gpa": 106.195, "shear_modulus_gpa": 38.054, "failures": [], "structure_from_the_learned_potential": {"cubic_cell_side_angstrom": 10.848, "positions_angstrom": {"In": [[2.27, 9.604, 5.078], [2.135, 6.651, 2.888], [7.12, 8.675, 10.488], [6.699, 8.03, 4.878], [7.356, 1.21, 6.718], [10.35, 6.898, 6.317], [0.334, 1.367, 6.53], [10.709, 0.959, 1.479], [7.416, 2.235, 2.678], [4.685, 4.683, 4.451]], "O": [[8.979, 8.188, 0.305], [0.408, 5.164, 5.309], [1.412, 5.114, 0.155], [7.883, 10.246, 8.966], [9.264, 1.125, 2.917], [8.898, 4.157, 2.709], [8.433, 7.623, 5.943], [2.932, 8.197, 8.63], [9.199, 5.32, 10.819], [8.719, 2.892, 9.213], [9.234, 2.0, 6.332], [2.386, 8.694, 3.185], [4.154, 5.844, 10.321], [0.554, 2.485, 4.542], [5.985, 4.182, 9.202], [1.796, 1.533, 1.866], [2.207, 5.745, 8.09], [0.557, 7.622, 10.083], [8.293, 6.723, 3.283], [6.531, 1.535, 8.765], [3.932, 3.023, 1.187], [0.084, 6.676, 2.318], [6.467, 5.35, 0.881], [4.753, 4.502, 6.665], [8.894, 9.301, 3.476], [3.41, 3.061, 3.997], [0.022, 10.706, 4.913], [9.439, 0.765, 10.606], [5.744, 8.022, 1.168], [2.262, 0.511, 6.704], [10.052, 8.405, 8.051], [1.169, 7.93, 5.767], [4.213, 5.826, 2.467], [10.774, 3.016, 0.781], [2.86, 7.57, 0.838], [6.828, 10.665, 0.434], [5.39, 8.292, 9.332], [1.418, 4.411, 2.717], [7.156, 3.388, 6.964], [2.861, 5.722, 4.711], [7.515, 0.983, 4.518], [6.175, 8.917, 6.874], [7.729, 7.332, 8.936], [8.453, 10.291, 6.146], [3.882, 10.612, 1.436], [0.405, 0.502, 8.506], [6.258, 6.034, 4.681], [7.349, 2.372, 0.552], [0.202, 3.174, 7.748], [9.765, 5.642, 7.943], [3.798, 8.407, 6.21], [6.526, 3.863, 3.63], [3.459, 0.371, 4.293], [2.37, 3.428, 6.213], [5.653, 1.158, 2.767], [0.342, 9.8, 1.605], [3.848, 2.451, 8.312], [1.796, 2.482, 9.747], [8.784, 4.877, 5.494], [1.989, 10.253, 10.213], [5.361, 1.639, 6.228], [5.854, 9.452, 3.823], [4.241, 10.62, 8.343]], "Sn": [[9.586, 6.899, 9.615], [10.451, 4.916, 1.487], [8.118, 8.795, 7.555], [2.291, 9.476, 1.256], [2.05, 3.291, 0.761], [2.499, 0.797, 8.806], [2.282, 6.646, 9.889], [3.704, 1.529, 2.545], [9.144, 3.789, 7.366]], "W": [[7.669, 1.023, 10.144], [7.9, 5.171, 3.986], [9.129, 10.756, 4.4], [4.468, 8.905, 7.94], [5.035, 6.342, 0.957], [5.426, 3.301, 7.788], [1.528, 3.949, 4.657]], "Zn": [[7.596, 4.183, 10.423], [3.462, 1.778, 5.757], [10.589, 2.242, 9.542], [1.989, 3.871, 8.13], [2.599, 6.736, 6.433], [5.513, 0.327, 4.622], [0.398, 9.49, 9.213], [9.938, 8.292, 1.942], [5.618, 10.009, 2.008]]}}, "structure_relaxed_by_dft": {"cubic_cell_side_angstrom": 10.838, "positions_angstrom": {"In": [[2.256, 9.591, 5.085], [2.134, 6.646, 2.898], [7.105, 8.693, 10.48], [6.574, 8.034, 4.983], [7.364, 1.215, 6.735], [10.316, 6.878, 6.289], [0.339, 1.367, 6.528], [10.703, 0.934, 1.469], [7.427, 2.236, 2.696], [4.693, 4.672, 4.416]], "O": [[8.95, 8.168, 0.316], [0.425, 5.146, 5.291], [1.393, 5.094, 0.133], [7.865, 10.283, 8.936], [9.261, 1.111, 2.922], [8.898, 4.125, 2.711], [8.391, 7.628, 5.94], [2.886, 8.207, 8.623], [9.184, 5.298, 10.8], [8.702, 2.855, 9.194], [9.234, 2.015, 6.307], [2.41, 8.682, 3.194], [4.131, 5.835, 10.284], [0.554, 2.453, 4.527], [5.979, 4.197, 9.183], [1.797, 1.515, 1.873], [2.191, 5.728, 8.075], [0.544, 7.61, 10.087], [8.357, 6.708, 3.225], [6.495, 1.575, 8.767], [3.936, 3.001, 1.159], [0.1, 6.655, 2.297], [6.459, 5.38, 0.861], [4.757, 4.532, 6.642], [8.915, 9.28, 3.477], [3.412, 3.06, 3.972], [0.047, 10.675, 4.92], [9.421, 0.765, 10.606], [5.712, 8.045, 1.159], [2.268, 0.484, 6.713], [10.055, 8.395, 8.035], [1.162, 7.896, 5.733], [4.198, 5.823, 2.447], [10.757, 2.995, 0.774], [2.859, 7.556, 0.822], [6.82, 10.676, 0.441], [5.365, 8.244, 9.33], [1.417, 4.381, 2.694], [7.16, 3.405, 6.946], [2.863, 5.692, 4.697], [7.508, 0.973, 4.537], [6.164, 8.977, 6.906], [7.718, 7.355, 8.924], [8.48, 10.301, 6.159], [3.888, 10.601, 1.428], [0.397, 0.498, 8.495], [6.259, 6.045, 4.639], [7.325, 2.389, 0.564], [0.209, 3.175, 7.75], [9.739, 5.644, 7.942], [3.818, 8.372, 6.213], [6.537, 3.879, 3.617], [3.464, 0.368, 4.301], [2.369, 3.393, 6.198], [5.658, 1.171, 2.769], [0.348, 9.769, 1.622], [3.827, 2.473, 8.289], [1.802, 2.462, 9.759], [8.805, 4.915, 5.488], [1.971, 10.258, 10.228], [5.366, 1.667, 6.245], [5.863, 9.443, 3.822], [4.244, 10.617, 8.387]], "Sn": [[9.566, 6.894, 9.613], [10.436, 4.891, 1.483], [8.131, 8.814, 7.551], [2.297, 9.462, 1.265], [2.047, 3.283, 0.772], [2.494, 0.791, 8.812], [2.26, 6.63, 9.87], [3.71, 1.519, 2.536], [9.144, 3.79, 7.359]], "W": [[7.653, 1.058, 10.133], [7.912, 5.195, 3.968], [9.137, 10.74, 4.403], [4.444, 8.899, 7.956], [5.007, 6.358, 0.931], [5.425, 3.313, 7.761], [1.54, 3.92, 4.632]], "Zn": [[7.564, 4.193, 10.412], [3.469, 1.762, 5.769], [10.581, 2.241, 9.543], [2.027, 3.847, 8.125], [2.588, 6.696, 6.414], [5.517, 0.328, 4.616], [0.409, 9.47, 9.204], [9.911, 8.268, 1.959], [5.628, 9.998, 2.009]]}}, "run_times": ["melt and quench on the learned potential PET-MAD-S 1.6 (with VASP's single points, to correct its pressure), 6 runs (97 to 102 atoms): 3,825 to 6,705 s each on 16 vCPUs (AMD EPYC).", "r²SCAN+rVV10 relaxation in VASP, 6 runs (97 to 102 atoms): 1,784 to 8,992 s each on 16 vCPUs (AMD EPYC, Intel Xeon).", "r²SCAN response to a field in VASP, 4 runs (97 to 102 atoms): 2,816 to 4,964 s each on 16 vCPUs (AMD EPYC).", "r²SCAN+rVV10 force constants in VASP, 4 runs (97 to 102 atoms): 1,705 to 3,015 s each on 16 vCPUs (AMD EPYC, Intel Xeon).", "r²SCAN+rVV10 elastic constants in VASP, 5 runs (97 to 102 atoms): 3,518 to 3,985 s each on 16 vCPUs (AMD EPYC, Intel Xeon).", "HSE06 levels in VASP, 4 runs (97 to 102 atoms): 202 to 357 s each on 16 vCPUs (AMD EPYC, Intel Xeon).", "r²SCAN optical spectrum in VASP, 4 runs (97 to 102 atoms): 1,888 to 4,780 s each on 16 vCPUs (AMD EPYC, Intel Xeon).", "r²SCAN+rVV10 elastic constants in VASP, with no result: 7,915 s on 16 vCPUs (AMD EPYC)."]}